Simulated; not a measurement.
{"material": "amorphous SiO₂/largely crystalline HfO₂ with an oxide layer of Y, at 10.9×10¹⁴ cations/cm²", "family": "thinner and thicker dipole layers between amorphous silica and largely crystalline hafnia", "design": {"dopant": "Y", "codopant": null, "share": 50, "cations": 12}, "added_cations_1e14_per_cm2": {"Y": 10.88}, "method": "Learned potentials made this structure. NEP89 quenched the two films, and PET-MAD relaxed them, and then, with every mass set to 25 u, melted the middle of the stack at 5000 K, held it at 3200 K for 4.5 ps, cooled it to 1400 K in 9 ps and then to 100 K, and relaxed it. r²SCAN at 500 eV (PAW, Γ point, dipole correction) then relaxed it for up to 12 steps, towards 0.12 eV/Å. Atoms tagged 0 stayed where the potentials put them, and those tagged 2 moved as one body. The undoped stacks' and crystalline oxides' values were calculated beforehand in the DFT code, with the same PAW files. A threshold shift is the vacuum step of a blank, which is the same stack with a layer of HfO₂, less this stack's. The blank's layer has as many cations as this one. What HSE06 adds to the blank is taken from a blank with eight. No cell was tested for whether bonds still join the silica to the hafnia.", "check_against_measurements": "At this dose the method failed its check. With La, Al and Y, mean shifts from the blank were 0.37 V off, where predicting no shift gives 0.29, though the three came out in the measured order. From the stack with no layer, which wasn't the check's zero, they were 0.20 V off. The measured values were interpolated or scaled from other doses, and the other elements and quantities are unchecked at this one. Measured with Y alone, in other stacks: −0.14 V for 0.1 nm of its oxide, and −0.22 V for 0.7 nm (Zheng et al., IEEE Transactions on Electron Devices, 2022).", "limits": "There is no silicon channel, gate metal or fixed charge, and the layer was put at the interface by hand. The potentials have no explicit long-range electrostatics. PET-MAD's energies favour large dipoles more than r²SCAN's do, so it probably exaggerates differences between layers. The slab's free faces can set its gap. The melt's height is fixed by an assumed volume for each oxide, which the added thickness mostly repeats.", "note": "This is one small glass. Its step scatters from glass to glass by 0.6 to 1.2 V, depending on the layer, so only the mean of many is a prediction. A state's shares are as the DFT code divides it among the atoms, and another division would give other shares.", "zero_of_the_shifts": "The blank only adds HfO₂ to HfO₂, which should shift nothing, yet its vacuum step lies 0.41 ± 0.05 V from that of the stack with no layer, for an unknown cause. So the zero of these shifts is unsure by about that much, and those from the blank were mostly more negative than the measured ones.", "threshold_shift_of_all_cells_V": {"mean": -0.667, "standard_error": 0.079, "cells": 128, "mean_from_the_stack_with_no_layer": -0.257}, "r2SCAN": {"vacuum_step_hafnia_less_silica_eV": -1.643, "slab_gap_eV": 3.897, "highest_filled_state_shares": {"Si": 0.01, "O": 0.95, "Hf": 0.0, "Y": 0.04}, "lowest_empty_state_shares": {"Si": 0.0, "O": 0.39, "Hf": 0.6, "Y": 0.01}, "threshold_shift_V": -0.607, "largest_force_left_eV_per_angstrom": 0.06, "dopants": {"Y": {"effective_coordination_number": 5.2, "oxygen_bond_angstrom": 2.256, "share_of_its_oxygens_on_Si": 0.43, "share_of_its_oxygens_on_Hf": 0.61}}, "Si_O_Si_bridges": 39, "oxygens_on_one_Si": 19, "O_O_bonds": 0}, "structure_from_the_learned_potentials": {"cell_angstrom": [10.5, 10.5, 31.0], "elements": "Si O O O O Si Si O O O Si O Si O O Si Si O Si Si O O O O O O O Si O O Si O O O O O O O Si O Si Si O O Si O Si O O O O Si O O O O Si O O O Si O O Si O O Si O O Si Si Si O Hf Hf O O O O O O O O Hf O Hf O O O O O Hf O Hf O Hf O O O O O Hf Hf O O Hf Hf O O O O O Hf Hf O O O O Hf Hf O O O O Hf Hf O O O O Hf Hf O O Hf Hf O Hf Hf O O O Hf O O O O Y Y Y O O O O O Y O O O Y O O O Y O Y O O Y Y Y Y O Y", "tags": "000001011011011100101010101100101100001101100101011011011110000110100100221222121111112221212121122121112212111222111122122112111222222112212211111111111111111111111111111111", "positions_angstrom": [[2.89, 8.423, 5.975], [7.888, 6.806, 6.324], [8.286, 2.009, 7.302], [9.665, 8.575, 5.827], [4.387, 8.602, 5.4], [10.12, 3.516, 18.166], [6.776, 9.222, 8.857], [4.102, 3.078, 10.187], [1.627, 1.003, 13.974], [8.072, 8.752, 7.993], [1.091, 9.919, 13.813], [10.383, 5.96, 10.859], [1.938, 3.24, 7.042], [7.413, 0.002, 9.643], [8.886, 3.348, 14.815], [9.259, 5.105, 10.012], [1.843, 8.073, 8.516], [3.144, 2.26, 6.563], [2.608, 5.361, 16.096], [1.388, 6.0, 6.517], [4.938, 2.141, 14.069], [4.971, 0.527, 5.81], [2.167, 9.396, 12.54], [1.742, 9.541, 5.618], [7.957, 5.076, 10.908], [8.966, 5.626, 8.512], [2.563, 4.093, 15.061], [7.978, 3.784, 16.113], [0.643, 9.047, 7.975], [0.4, 2.81, 6.738], [10.377, 2.171, 10.151], [2.182, 4.626, 6.279], [4.104, 7.679, 11.703], [8.866, 7.126, 14.108], [7.006, 9.18, 5.565], [5.868, 2.868, 6.254], [1.496, 6.551, 8.049], [10.315, 5.756, 6.22], [2.515, 8.02, 11.666], [6.134, 8.287, 10.015], [8.16, 8.385, 6.399], [7.632, 0.961, 10.904], [9.152, 1.6, 11.048], [10.125, 0.452, 6.348], [8.85, 5.644, 6.888], [1.44, 2.186, 10.743], [0.329, 9.528, 6.437], [2.063, 8.215, 10.105], [4.987, 1.571, 8.314], [9.978, 3.669, 9.783], [1.74, 6.81, 12.408], [9.874, 1.693, 7.319], [7.435, 0.474, 12.409], [4.931, 10.108, 11.622], [2.157, 7.042, 5.54], [6.579, 8.114, 12.591], [5.463, 8.601, 11.501], [2.244, 4.677, 11.034], [6.474, 3.182, 15.867], [5.635, 9.435, 7.73], [4.702, 1.822, 6.721], [6.578, 3.609, 8.616], [3.113, 8.473, 7.592], [1.044, 5.423, 11.892], [4.551, 1.625, 17.526], [1.97, 3.516, 8.627], [2.479, 3.366, 10.144], [10.328, 1.296, 8.804], [8.047, 4.34, 6.424], [5.528, 2.627, 9.46], [7.188, 3.207, 7.146], [5.518, 9.542, 6.117], [3.501, 2.144, 23.772], [10.5, 0.673, 25.166], [7.605, 5.701, 18.517], [6.996, 2.143, 23.777], [5.245, 4.631, 25.542], [5.251, 7.072, 25.593], [5.366, 8.675, 21.979], [5.252, 9.88, 25.538], [9.606, 2.78, 19.64], [8.651, 3.571, 21.904], [1.829, 3.489, 21.989], [10.343, 10.326, 21.475], [1.344, 6.318, 16.427], [5.378, 0.317, 18.874], [10.497, 4.671, 23.585], [10.495, 7.395, 23.78], [0.005, 9.922, 23.581], [6.539, 9.12, 19.606], [1.753, 9.877, 25.536], [5.503, 0.905, 15.825], [3.498, 4.672, 23.587], [3.658, 4.393, 21.316], [10.498, 2.146, 23.779], [1.542, 5.838, 18.734], [0.939, 8.602, 21.298], [3.498, 7.392, 23.783], [8.746, 4.631, 25.541], [6.962, 4.027, 19.769], [7.003, 7.39, 23.774], [1.835, 9.413, 19.267], [0.071, 4.008, 21.163], [3.151, 8.095, 18.28], [1.752, 1.819, 25.589], [3.501, 0.673, 25.164], [6.958, 9.744, 21.477], [8.744, 7.075, 25.6], [5.914, 0.96, 20.883], [9.826, 9.694, 19.589], [8.085, 6.26, 20.575], [3.504, 9.917, 23.582], [6.999, 5.925, 25.169], [8.747, 3.261, 24.068], [7.309, 1.09, 18.687], [8.749, 8.668, 21.872], [5.35, 3.423, 22.024], [2.99, 5.881, 20.132], [6.997, 0.675, 25.168], [8.748, 8.511, 24.065], [3.795, 9.984, 19.942], [1.746, 4.627, 25.541], [8.752, 9.884, 25.533], [0.587, 2.888, 16.978], [7.717, 2.194, 20.258], [1.748, 8.508, 24.065], [8.637, 7.456, 18.367], [8.518, 0.794, 21.498], [7.265, 0.702, 15.005], [5.246, 1.824, 25.595], [5.247, 3.263, 24.067], [5.251, 8.509, 24.066], [1.742, 7.07, 25.595], [6.999, 9.921, 23.584], [10.494, 5.923, 25.171], [6.878, 4.99, 21.561], [5.867, 9.864, 17.157], [1.749, 3.261, 24.065], [3.495, 5.923, 25.172], [0.71, 7.68, 18.787], [8.746, 1.824, 25.594], [7.0, 4.668, 23.586], [9.73, 7.588, 20.248], [8.88, 9.008, 16.065], [0.505, 4.442, 13.036], [5.886, 6.444, 18.5], [8.588, 3.208, 17.488], [7.196, 2.392, 13.549], [8.184, 9.349, 13.981], [4.9, 4.327, 14.793], [6.402, 4.546, 13.404], [4.269, 10.107, 14.908], [3.628, 2.718, 20.148], [1.134, 3.82, 19.314], [7.864, 5.406, 16.394], [0.665, 2.97, 14.641], [10.094, 9.945, 13.318], [0.266, 5.869, 20.677], [5.168, 5.902, 21.401], [4.716, 7.538, 19.918], [1.863, 0.274, 17.938], [2.915, 4.7, 17.556], [1.522, 0.677, 20.883], [7.621, 6.157, 12.693], [9.989, 5.174, 18.132], [9.653, 7.024, 16.112], [6.466, 2.131, 10.712], [1.471, 8.979, 15.067], [3.254, 8.466, 16.12], [8.165, 9.604, 17.934], [3.596, 1.002, 21.553], [3.729, 0.609, 13.043], [3.845, 6.288, 15.548], [2.527, 2.387, 18.201]]}, "structure_after_r2SCAN": {"cell_angstrom": [10.5, 10.5, 31.0], "elements": "Si O O O O Si Si O O O Si O Si O O Si Si O Si Si O O O O O O O Si O O Si O O O O O O O Si O Si Si O O Si O Si O O O O Si O O O O Si O O O Si O O Si O O Si O O Si Si Si O Hf Hf O O O O O O O O Hf O Hf O O O O O Hf O Hf O Hf O O O O O Hf Hf O O Hf Hf O O O O O Hf Hf O O O O Hf Hf O O O O Hf Hf O O O O Hf Hf O O Hf Hf O Hf Hf O O O Hf O O O O Y Y Y O O O O O Y O O O Y O O O Y O Y O O Y Y Y Y O Y", "tags": "000001011011011100101010101100101100001101100101011011011110000110100100221222121111112221212121122121112212111222111122122112111222222112212211111111111111111111111111111111", "positions_angstrom": [[2.89, 8.423, 5.975], [7.888, 6.806, 6.324], [8.286, 2.009, 7.302], [9.665, 8.575, 5.827], [4.387, 8.602, 5.4], [9.566, 3.678, 17.877], [6.776, 9.222, 8.857], [4.112, 3.067, 10.187], [1.227, 1.001, 13.782], [8.072, 8.752, 7.993], [0.82, 9.876, 13.706], [10.48, 6.004, 10.685], [1.938, 3.24, 7.042], [7.41, 0.038, 9.588], [8.387, 3.419, 14.551], [9.287, 5.124, 10.006], [1.843, 8.073, 8.516], [3.144, 2.26, 6.563], [2.19, 5.372, 15.92], [1.388, 6.0, 6.517], [4.475, 2.192, 13.748], [4.971, 0.527, 5.81], [1.931, 9.374, 12.446], [1.742, 9.541, 5.618], [8.026, 5.137, 10.955], [8.966, 5.626, 8.512], [2.177, 4.019, 14.986], [7.437, 3.821, 15.838], [0.643, 9.047, 7.975], [0.4, 2.81, 6.738], [10.392, 2.164, 10.154], [2.182, 4.626, 6.279], [3.987, 7.723, 11.672], [8.501, 7.139, 14.089], [7.006, 9.18, 5.565], [5.868, 2.868, 6.254], [1.496, 6.551, 8.049], [10.315, 5.756, 6.22], [2.394, 8.006, 11.655], [6.09, 8.335, 10.022], [8.16, 8.385, 6.399], [7.664, 0.968, 10.857], [9.184, 1.571, 11.05], [10.125, 0.452, 6.348], [8.85, 5.644, 6.888], [1.481, 2.151, 10.736], [0.329, 9.528, 6.437], [1.996, 8.207, 10.094], [4.987, 1.571, 8.314], [9.98, 3.66, 9.805], [1.688, 6.764, 12.413], [9.874, 1.693, 7.319], [7.356, 0.48, 12.328], [4.728, 10.19, 11.472], [2.157, 7.042, 5.54], [6.361, 8.193, 12.577], [5.303, 8.693, 11.449], [2.259, 4.65, 11.052], [5.97, 3.14, 15.563], [5.635, 9.435, 7.73], [4.702, 1.822, 6.721], [6.578, 3.609, 8.616], [3.113, 8.473, 7.592], [0.997, 5.416, 11.811], [3.945, 1.714, 17.181], [1.97, 3.516, 8.627], [2.494, 3.365, 10.132], [10.328, 1.296, 8.804], [8.047, 4.34, 6.424], [5.534, 2.628, 9.45], [7.188, 3.207, 7.146], [5.518, 9.542, 6.117], [2.858, 2.311, 23.422], [9.857, 0.841, 24.816], [6.877, 5.859, 18.153], [6.353, 2.31, 23.427], [4.603, 4.798, 25.192], [4.608, 7.239, 25.243], [4.711, 8.865, 21.643], [4.609, 10.048, 25.189], [9.025, 2.919, 19.343], [8.0, 3.738, 21.554], [1.181, 3.674, 21.652], [9.682, 10.473, 21.104], [0.865, 6.251, 16.171], [4.695, 0.404, 18.543], [9.854, 4.839, 23.235], [9.852, 7.562, 23.43], [-0.637, 10.09, 23.231], [5.908, 9.267, 19.281], [1.11, 10.045, 25.186], [4.937, 0.968, 15.503], [2.855, 4.839, 23.237], [3.026, 4.545, 21.001], [9.856, 2.313, 23.429], [0.978, 6.018, 18.439], [0.272, 8.751, 20.861], [2.856, 7.56, 23.433], [8.104, 4.798, 25.191], [6.312, 4.161, 19.382], [6.36, 7.558, 23.424], [1.176, 9.525, 18.885], [-0.572, 4.19, 20.841], [2.486, 8.139, 17.998], [1.11, 1.986, 25.239], [2.858, 0.84, 24.814], [6.317, 9.922, 21.128], [8.102, 7.243, 25.25], [5.263, 1.107, 20.492], [9.145, 9.845, 19.217], [7.414, 6.402, 20.223], [2.862, 10.085, 23.232], [6.356, 6.092, 24.819], [8.104, 3.428, 23.718], [6.611, 1.212, 18.255], [8.106, 8.826, 21.518], [4.721, 3.565, 21.681], [2.32, 6.084, 19.921], [6.355, 0.843, 24.818], [8.105, 8.678, 23.715], [3.127, 10.08, 19.623], [1.103, 4.795, 25.191], [8.11, 10.051, 25.183], [0.049, 3.05, 16.7], [7.098, 2.332, 19.792], [1.105, 8.676, 23.715], [7.927, 7.593, 18.02], [7.864, 0.963, 21.092], [6.743, 0.653, 14.859], [4.604, 1.991, 25.245], [4.605, 3.43, 23.717], [4.609, 8.676, 23.716], [1.1, 7.237, 25.245], [6.356, 10.088, 23.234], [9.851, 6.091, 24.821], [6.252, 5.099, 21.206], [5.046, 9.827, 16.844], [1.106, 3.428, 23.715], [2.853, 6.09, 24.822], [-0.005, 7.809, 18.337], [8.104, 1.991, 25.244], [6.357, 4.836, 23.236], [9.044, 7.722, 19.871], [8.618, 9.194, 15.907], [0.321, 4.418, 12.852], [5.18, 6.64, 18.14], [8.059, 3.256, 17.206], [6.726, 2.393, 13.32], [7.914, 9.371, 13.86], [4.45, 4.367, 14.498], [5.978, 4.548, 13.124], [3.805, 10.185, 14.5], [2.976, 2.86, 19.848], [0.511, 4.012, 18.994], [7.144, 5.414, 16.105], [0.234, 2.968, 14.447], [9.86, 9.745, 13.134], [-0.391, 6.048, 20.334], [4.553, 6.036, 21.066], [4.062, 7.693, 19.66], [1.262, 0.48, 17.688], [2.477, 4.846, 17.432], [0.871, 0.83, 20.62], [7.318, 6.159, 12.665], [9.361, 5.33, 17.787], [9.296, 7.165, 16.078], [6.493, 2.16, 10.696], [1.23, 8.995, 14.986], [3.107, 8.506, 15.892], [7.53, 9.756, 17.576], [2.951, 1.122, 21.224], [3.273, 0.731, 12.653], [3.42, 6.276, 15.317], [1.976, 2.569, 17.884]]}, "run_times": ["melt and quench of 2 cells with the learned potential PET-MAD, 64 runs (174 atoms): 2,222 to 5,512 s each on 4 vCPUs (AMD EPYC, Intel Xeon).", "r²SCAN relaxation, 128 runs (174 atoms): 111 to 937 s each on 16 vCPUs (AMD EPYC, Intel Xeon).", "HSE06 single point, 4 runs (174 atoms): 446 to 554 s each on 16 vCPUs (AMD EPYC)."]}